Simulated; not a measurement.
{"formula": "Li2Ta4O11", "space_group": "R-3c", "property": "lattice thermal conductivity", "of": {"temperature_K": 300}, "method": {"name": "the phonons' Boltzmann equation with three-phonon, four-phonon and isotope scattering, and wave-like tunnelling between branches, on forces from r²SCAN", "program": "The DFT code, phono3py 4.13 and FourPhonon 1.3, with our own scripts for the force constants", "known_error": "In our tests near 300 K, some in PBEsol, crystals that were too anharmonic for this method or had imaginary modes came out at 0.3 to 4 times the measured value."}, "notes": ["The crystal is taken as perfectly ordered, and any mixing of its elements on one kind of site, as in a solid solution, would usually lower the conductivity, and greatly if their masses differ widely.", "An element's sites are numbered in the order in which the structure lists them.", "Wavevectors q are in the reciprocal axes of the conventional cell.", "The values leave out spin–orbit coupling.", "The remaining notes are on the crystal's structure and ground state.", "In a wide-gap oxide of Ti, V, Nb, Ta, Mo or W, the gap in r²SCAN is typically 0 to 15% below the measured edge of absorption, by our tests.", "With spin–orbit coupling a gap in r²SCAN is usually too narrow, so it needn't be nearer the real one than the gap without."], "caution": "Some of these results are doubtful; see the notes after them.", "structure": {"cell": {"a": 6.219, "c": 36.579}, "sites": [["Li", "12c", 0, 0, 0.1476], ["Ta", "6b", 0, 0, 0], ["Ta", "18e", 0.3586, 0, 0.25], ["O", "12c", 0, 0, 0.0933], ["O", "18e", 0.756, 0, 0.25], ["O", "36f", 0.0575, 0.2872, 0.531]], "relaxed_in": "r²SCAN", "starting_structure": "a calculated one from the Materials Project"}, "values": {"conductivity_W_per_m_K": null}, "ground_state": {"method": "r²SCAN", "program": "dft", "energy_above_hull_meV_per_atom": 31, "magnetic_order": "none"}, "notes_on_the_results": {"notes": ["The conductivity isn't settled, since the calculation gives its phonons a mean width of 9.6% of their frequencies, which is too wide for the method, whose limit is 8%. That width may be the method's error, since the crystal has stiff bonds, with phonons up to 912 cm⁻¹, and where such bonds swing, as in a molecular ion, this method can overstate four-phonon scattering. Without four-phonon scattering, whose calculated rates are unsure once they are so high, the mean width would be 4.7%. The fitted force constants give no imaginary phonon.", "The solution itself came to 2.03 W/(m K), as a mean over directions. That and the figures below may be far off, and count as no values. In our tests, crystals that were too anharmonic mostly came out at 0.4 to 0.9 times their measured conductivities, but CuI at 4 times. The force constants were fitted to the forces in 44 randomly displaced supercells, with Born charges found by perturbation theory with r²SCAN.", "By direction, the solution came to 1.72 W/(m K) in the plane of a and b, and 2.65 along c.", "The heat capacity is 2.60 MJ/(m³ K). In displacements as large as classical thermal motion's, the cubic forces are 13% of the harmonic ones. The strongest bonds set that figure, which says little of a loosely held atom. Over all the modes, most of which carry little heat, the phonons' widths are on average 9.6% of their frequencies, and would be 4.7% without four-phonon scattering. Four-phonon collisions make 20% of the scattering of those that carry the heat.", "Half of the heat is carried by phonons below 56 cm⁻¹, and nine tenths below 267, in a spectrum that reaches 912. Half is carried by free paths of over 10 nm, in modes that hold 0.63% of the heat capacity. Half is carried by phonons that are faster than 3.0 km/s, and half by those that live longer than 3.6 ps. These medians follow whichever modes still carry the heat, so more scattering can raise them.", "By frequency, in steps of 50 cm⁻¹ from zero, the shares of the heat are 41, 39, 7, 2, 1, 2, 2, 1, 1 and 2%, with 4% above 500. By branch, counted from the lowest at each wavevector, the first 6 carry 16, 29, 7, 4, 13 and 3%, and the other 96 together 27%.", "These are the 8 modes with the largest shares of the heat on this mesh of 147 wavevectors, each with its number of equivalent wavevectors, its frequency, speed and lifetime, and their joint share: branch 2 at q = (1/7, 0, 0), ×6, 30 cm⁻¹, 3.3 km/s, 25 ps, 15.0%; branch 5 at q = (0, 0, 1), a wave that triples the cell, ×2, 56 cm⁻¹, 5.8 km/s, 11 ps, 8.5%; branch 1 at q = (0, 0, 1), a wave that triples the cell, ×2, 31 cm⁻¹, 3.0 km/s, 18 ps, 3.9%; branch 2 at q = (0, 0, 1), a wave that triples the cell, ×2, 31 cm⁻¹, 3.0 km/s, 18 ps, 3.9%; branch 3 at q = (1/7, 0, 0), ×6, 46 cm⁻¹, 4.3 km/s, 3.7 ps, 3.9%; branch 2 at q = (0, 1/7, 1), ×6, 41 cm⁻¹, 2.8 km/s, 7.0 ps, 2.9%; branch 1 at q = (0, 1/7, 1), ×6, 34 cm⁻¹, 3.0 km/s, 4.9 ps, 2.3%; branch 1 at q = (1/7, 0, 0), ×6, 20 cm⁻¹, 3.3 km/s, 3.9 ps, 2.2%. The modes nearest Γ also stand for the longer waves that the mesh misses, so their shares, and those of the lowest frequencies, depend on the mesh. The four-phonon rates are sampled at random, so the lifetime and share of a mode that is scattered mostly that way can be far off.", "It would be 20% higher without four-phonon scattering, the same with one isotope of each element, and the same by relaxation times. Tunnelling between modes gives 36% of it, or 0.74 W/(m K), which is left out of the shares of the heat above. Our own correction for the longest sound waves, which phono3py's mesh samples poorly, gives 13% of the conductivity. In grains of 100 nm, whose walls scatter every phonon, it is 1.77 W/(m K), or 87% as much. Of the heat in those grains, tunnelling aside, half is carried below 62 cm⁻¹ and nine tenths below 325, and the lowest three branches carry 46%. With the bulk crystal's tunnelling, the conductivity within such a grain is 1.53 W/(m K) along a, 1.53 along b and 2.24 along c. Tunnelling isn't calculated again for the mean values without four-phonon scattering, with one isotope of each element and in grains, but is held at 0.74 W/(m K).", "By the fitted force constants, the lowest optical mode at Γ is 61 cm⁻¹, moving the atoms mostly perpendicular to c, with 85% of its kinetic energy on Ta (85% on Ta2) and 13% on O; and the lowest mode of the waves that double the cell, at q = (0, 0, 3/2), is 43 cm⁻¹, moving the atoms mostly perpendicular to c, with 82% of its kinetic energy on Ta (71% on Ta2 and 11% on Ta1) and 17% on O.", "At 300 K its phonons are strongly damped. Heat then also shifts their frequencies, which is left out, and can change the value by a third or more. The widths and the four-phonon share may be too high, and the conductivity too low, since the crystal has stiff bonds, with phonons up to 912 cm⁻¹, and where such bonds swing, as in a molecular ion, this method can overstate four-phonon scattering.", "A separate calculation of its harmonic spectrum, by frozen waves, found no imaginary mode at its own wavevectors."]}, "run_times": {"this_property": ["Drawing of randomly displaced supercells: 4 s on 4 vCPUs (AMD EPYC).", "r²SCAN single point, 48 runs: from 8 s (102 atoms, 2 k-points) to 52 s (170 atoms, 6 k-points) on 16 vCPUs (AMD EPYC), summing to 15 min.", "r²SCAN DFPT permittivity and Born charges with their ground state (34 atoms, 32 k-points, further k-points of its own for the field's response): 21 s on 16 vCPUs (AMD EPYC).", "phono3py and FourPhonon, phonon Boltzmann transport with three-phonon scattering and randomly sampled four-phonon processes, after a fit of force constants to given forces (34 atoms, 147 three-phonon q-points): 6.1 min on 16 vCPUs (Intel Xeon).", "Together these used 5.7 vCPU-hours."]}}